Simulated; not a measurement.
{"material": "amorphous SiO₂/largely crystalline HfO₂ with an oxide layer of 75% C and 25% Lu", "family": "dipole layers between amorphous silica and largely crystalline hafnia", "design": {"dopant": "Lu", "codopant": "C", "share": 75}, "added_cations_1e14_per_cm2": {"C": 5.44, "Lu": 1.81}, "method": "Learned potentials made this structure. NEP89 quenched the two films, and PET-MAD relaxed them, and then, with every mass set to 25 u, melted the middle of the stack at 5000 K, held it at 3200 K for 4.5 ps, cooled it to 1400 K in 9 ps and then to 100 K, and relaxed it. r²SCAN at 500 eV (PAW, Γ point, dipole correction) then relaxed it for up to 12 steps, towards 0.12 eV/Å. Atoms tagged 0 stayed where the potentials put them, and those tagged 2 moved as one body. The undoped stacks' and crystalline oxides' values were calculated beforehand in the DFT code, with the same PAW files. A threshold shift is the vacuum step of a blank, which is the same stack with a layer of HfO₂, less this stack's. In trials with C alone, no chain of bonds joined the silica to the hafnia in 12 of 16 cells. The shift of such a cell is that of two separate faces with the oxide between them, and not of a bonded gate stack. About half of the carbon was free CO₂.", "check_against_measurements": "This method missed its check: for six elements, differences between mean shifts were 0.32 V off, where 0.25 was allowed and predicting no change gives 0.44. That supports a large change's direction, and not its size. The other quantities are unchecked. No measured shift was compared for C. No measured shift was compared for Lu.", "limits": "There is no silicon channel, gate metal or fixed charge, and the layer was put at the interface by hand. The potentials have no explicit long-range electrostatics. PET-MAD's energies favour large dipoles more than r²SCAN's do, so it probably exaggerates differences between layers. The slab's free faces can set its gap. The melt's height is fixed by an assumed volume for each oxide, which the added thickness mostly repeats.", "note": "This is one small glass. Its step scatters from glass to glass by 0.6 to 1.2 V, depending on the layer, so only the mean of many is a prediction. A state's shares are as the DFT code divides it among the atoms, and another division would give other shares.", "zero_of_the_shifts": "The blank only adds HfO₂ to HfO₂, which should shift nothing, yet its vacuum step lies 0.26 ± 0.05 V from that of the stack with no layer, for an unknown cause. So the zero of these shifts is unsure by about that much, and those from the blank were mostly more negative than the measured ones.", "threshold_shift_of_all_cells_V": {"mean": -0.466, "standard_error": 0.112, "cells": 119, "mean_from_the_stack_with_no_layer": -0.196}, "r2SCAN": {"vacuum_step_hafnia_less_silica_eV": -1.062, "slab_gap_eV": 4.262, "highest_filled_state_shares": {"O": 0.94, "Si": 0.01, "Hf": 0.02, "C": 0.0, "Lu": 0.02}, "lowest_empty_state_shares": {"O": 0.43, "Si": 0.0, "Hf": 0.37, "C": 0.2, "Lu": 0.0}, "threshold_shift_V": -0.4, "largest_force_left_eV_per_angstrom": 0.285, "dopants": {"C": {"effective_coordination_number": 2.47, "oxygen_bond_angstrom": 1.22, "share_of_its_oxygens_on_Si": 0.07, "share_of_its_oxygens_on_Hf": 0.4}, "Lu": {"effective_coordination_number": 4.7, "oxygen_bond_angstrom": 2.156, "share_of_its_oxygens_on_Si": 0.5, "share_of_its_oxygens_on_Hf": 0.4}}, "Si_O_Si_bridges": 44, "oxygens_on_one_Si": 8, "O_O_bonds": 0}, "structure_from_the_learned_potentials": {"cell_angstrom": [10.5, 10.5, 30.0], "elements": "O Si O O O O O O O O O O O Si Si Si O O Si Si O O O O Si Si O Si Si O Si O Si O O O O Si O Si Si O O O Si O O O O O Si O O O O O O O Si O Si O Si O O Si Si Si Si O O O Hf O O Hf Hf O O O O O O O O O O O O Hf O O O Hf O Hf O O O O O O Hf O Hf O O Hf Hf Hf O O Hf O O O Hf Hf O O O O Hf O Hf Hf O Hf O Hf O Hf O O Hf Hf O O O Hf O O O Hf C O O Lu O O Lu O C C O O C O O C O O O C O O O", "tags": "01100111000100001100110111110001100100111000001010010110000111100011001111121122222111212221111211212221112211212222112211212122112221122211121211111111111111111111111", "positions_angstrom": [[9.02, 7.674, 6.051], [5.674, 6.836, 16.609], [3.29, 6.925, 10.754], [6.569, 7.898, 8.661], [5.704, 0.952, 7.703], [2.295, 8.95, 12.656], [6.991, 6.601, 12.513], [2.587, 1.795, 9.644], [7.184, 9.766, 6.113], [5.627, 4.313, 5.485], [6.888, 3.154, 7.37], [1.375, 3.355, 11.502], [9.786, 10.264, 6.011], [10.114, 6.482, 6.389], [3.222, 9.884, 6.331], [6.782, 3.162, 5.742], [6.681, 9.264, 12.403], [2.479, 6.233, 14.526], [4.653, 4.762, 6.751], [9.652, 3.538, 6.026], [5.675, 6.015, 10.377], [8.915, 8.263, 13.24], [3.261, 10.345, 7.883], [5.844, 2.717, 9.738], [5.803, 5.628, 11.947], [2.303, 6.273, 9.731], [2.023, 9.82, 10.148], [7.692, 8.019, 12.166], [9.175, 4.836, 8.648], [6.327, 1.685, 5.251], [5.993, 0.391, 6.179], [6.822, 10.153, 9.975], [2.798, 9.998, 11.59], [0.166, 2.249, 5.884], [3.303, 5.57, 6.326], [0.954, 6.082, 10.862], [5.41, 5.811, 7.717], [2.508, 6.942, 6.743], [4.411, 10.005, 11.258], [5.577, 2.765, 11.326], [7.657, 8.903, 9.338], [2.224, 7.022, 8.336], [3.272, 8.268, 6.251], [9.987, 6.098, 7.981], [8.67, 9.215, 6.542], [1.891, 0.118, 5.71], [8.274, 8.102, 10.644], [4.352, 3.371, 7.587], [6.142, 1.36, 11.916], [10.084, 5.055, 5.579], [0.534, 0.724, 6.413], [9.861, 4.253, 9.988], [1.067, 7.062, 6.032], [2.39, 0.994, 12.133], [8.147, 3.76, 14.422], [8.748, 9.251, 8.163], [8.274, 3.358, 5.17], [9.363, 3.619, 7.609], [5.638, 2.512, 8.176], [3.993, 2.981, 11.561], [5.989, 10.324, 11.374], [4.454, 5.73, 12.916], [0.874, 4.467, 10.449], [4.597, 10.316, 5.611], [0.81, 0.624, 8.043], [6.348, 6.304, 8.916], [2.584, 2.29, 11.199], [4.054, 5.753, 14.562], [2.168, 0.381, 8.933], [7.698, 5.417, 8.912], [5.009, 6.922, 15.116], [2.107, 4.66, 9.37], [0.604, 7.712, 19.269], [9.976, 8.066, 15.183], [5.535, 9.183, 18.99], [2.126, 0.82, 24.398], [1.902, 10.275, 20.693], [7.598, 5.269, 19.309], [3.875, 7.219, 24.829], [3.875, 10.026, 24.77], [7.374, 10.028, 24.778], [7.377, 1.969, 24.828], [3.876, 4.776, 24.775], [9.319, 8.781, 19.026], [7.393, 3.589, 21.202], [10.469, 5.991, 20.267], [9.116, 4.823, 22.822], [8.294, 0.519, 16.697], [9.125, 7.544, 23.014], [9.125, 0.822, 24.4], [5.624, 10.071, 22.816], [7.383, 8.918, 21.263], [4.384, 6.775, 17.656], [5.888, 10.142, 20.673], [2.352, 6.783, 20.094], [2.126, 6.071, 24.402], [7.696, 2.622, 16.998], [9.411, 5.493, 16.358], [9.115, 10.072, 22.816], [9.061, 3.073, 12.408], [7.374, 4.778, 24.783], [5.625, 4.822, 22.821], [5.627, 0.821, 24.402], [2.091, 4.22, 18.9], [5.84, 4.673, 20.298], [3.936, 9.188, 21.101], [3.876, 1.967, 24.828], [0.376, 3.407, 23.302], [0.652, 6.219, 15.827], [1.768, 4.974, 20.666], [2.123, 4.818, 22.82], [7.573, 0.393, 19.706], [3.878, 8.656, 23.299], [2.126, 2.292, 23.01], [5.626, 7.544, 23.016], [2.123, 10.067, 22.815], [4.019, 7.787, 19.398], [0.835, 3.018, 17.619], [0.374, 10.026, 24.768], [0.377, 7.219, 24.828], [9.819, 2.131, 16.534], [2.703, 2.336, 17.294], [0.376, 8.656, 23.298], [0.211, 0.724, 20.27], [7.376, 3.412, 23.305], [9.147, 10.032, 20.638], [7.377, 7.22, 24.83], [3.876, 3.408, 23.302], [0.423, 8.807, 21.171], [8.055, 4.601, 17.405], [0.378, 1.967, 24.827], [9.124, 6.073, 24.405], [5.628, 2.294, 23.016], [0.371, 3.589, 21.216], [9.13, 4.426, 20.525], [5.627, 6.072, 24.406], [9.126, 2.296, 23.014], [0.375, 4.777, 24.773], [2.844, 1.619, 20.322], [3.596, 4.053, 17.349], [3.907, 3.434, 21.052], [2.126, 7.541, 23.012], [0.99, 0.05, 16.911], [7.375, 8.661, 23.302], [8.599, 3.415, 13.417], [5.049, 3.925, 18.674], [5.062, 1.621, 20.441], [2.135, 6.955, 12.536], [2.838, 9.538, 15.948], [9.676, 3.719, 18.718], [7.54, 9.46, 17.927], [4.142, 4.418, 15.441], [8.601, 1.738, 16.749], [9.879, 0.439, 12.656], [6.73, 8.004, 16.792], [6.442, 5.41, 16.703], [1.92, 10.05, 16.431], [6.279, 4.061, 12.005], [1.429, 4.447, 16.429], [9.793, 7.668, 14.02], [9.699, 0.215, 11.531], [10.042, 0.648, 13.783], [2.174, 9.105, 19.121], [3.943, 2.178, 20.572], [5.024, 6.423, 20.413], [0.001, 6.68, 13.572], [1.022, 7.193, 17.43]]}, "structure_after_r2SCAN": {"cell_angstrom": [10.5, 10.5, 30.0], "elements": "O Si O O O O O O O O O O O Si Si Si O O Si Si O O O O Si Si O Si Si O Si O Si O O O O Si O Si Si O O O Si O O O O O Si O O O O O O O Si O Si O Si O O Si Si Si Si O O O Hf O O Hf Hf O O O O O O O O O O O O Hf O O O Hf O Hf O O O O O O Hf O Hf O O Hf Hf Hf O O Hf O O O Hf Hf O O O O Hf O Hf Hf O Hf O Hf O Hf O O Hf Hf O O O Hf O O O Hf C O O Lu O O Lu O C C O O C O O C O O O C O O O", "tags": "01100111000100001100110111110001100100111000001010010110000111100011001111121122222111212221111211212221112211212222112211212122112221122211121211111111111111111111111", "positions_angstrom": [[9.02, 7.674, 6.051], [6.276, 7.539, 16.483], [3.377, 6.786, 10.681], [6.569, 7.898, 8.661], [5.704, 0.952, 7.703], [2.39, 8.88, 12.6], [7.268, 6.579, 12.448], [2.627, 1.785, 9.638], [7.184, 9.766, 6.113], [5.627, 4.313, 5.485], [6.888, 3.154, 7.37], [1.407, 3.312, 11.479], [9.786, 10.264, 6.011], [10.114, 6.482, 6.389], [3.222, 9.884, 6.331], [6.782, 3.162, 5.742], [6.851, 9.259, 12.408], [2.944, 6.654, 14.612], [4.653, 4.762, 6.751], [9.652, 3.538, 6.026], [5.757, 6.041, 10.4], [9.184, 8.251, 13.165], [3.261, 10.345, 7.883], [5.861, 2.723, 9.736], [6.014, 5.664, 11.944], [2.303, 6.213, 9.7], [2.073, 9.817, 10.147], [7.906, 8.043, 12.155], [9.175, 4.836, 8.648], [6.327, 1.685, 5.251], [5.993, 0.391, 6.179], [6.863, 10.154, 9.98], [2.888, 9.967, 11.572], [0.166, 2.249, 5.884], [3.303, 5.57, 6.326], [1.013, 6.036, 10.882], [5.41, 5.811, 7.717], [2.508, 6.942, 6.743], [4.506, 9.934, 11.281], [5.622, 2.773, 11.33], [7.673, 8.899, 9.335], [2.224, 7.022, 8.336], [3.272, 8.268, 6.251], [9.987, 6.098, 7.981], [8.67, 9.215, 6.542], [1.891, 0.118, 5.71], [8.39, 8.138, 10.601], [4.352, 3.371, 7.587], [6.165, 1.358, 11.917], [10.084, 5.055, 5.579], [0.534, 0.724, 6.413], [9.849, 4.249, 9.996], [1.067, 7.062, 6.032], [2.507, 0.968, 12.124], [8.052, 4.566, 14.484], [8.748, 9.251, 8.163], [8.274, 3.358, 5.17], [9.363, 3.619, 7.609], [5.638, 2.512, 8.176], [4.032, 3.015, 11.556], [6.077, 10.303, 11.407], [4.747, 5.944, 12.97], [0.871, 4.433, 10.449], [4.597, 10.316, 5.611], [0.81, 0.624, 8.043], [6.348, 6.304, 8.916], [2.642, 2.275, 11.194], [4.53, 6.212, 14.617], [2.168, 0.381, 8.933], [7.698, 5.417, 8.912], [5.521, 7.41, 15.021], [2.047, 4.621, 9.306], [1.385, 8.43, 19.212], [10.477, 8.372, 14.98], [6.374, 9.821, 18.997], [2.966, 1.59, 24.379], [2.74, 10.972, 20.633], [8.337, 6.037, 19.336], [4.715, 7.989, 24.811], [4.715, 10.796, 24.752], [8.214, 10.798, 24.759], [8.217, 2.739, 24.81], [4.715, 5.547, 24.757], [10.099, 9.465, 19.004], [8.198, 4.336, 21.204], [11.262, 6.746, 20.243], [9.955, 5.593, 22.803], [8.915, 1.087, 16.644], [9.964, 8.314, 22.995], [9.964, 1.592, 24.382], [6.464, 10.841, 22.798], [8.235, 9.671, 21.24], [5.064, 7.587, 17.6], [6.72, 10.852, 20.645], [3.114, 7.531, 20.041], [2.966, 6.841, 24.384], [8.429, 3.214, 16.953], [9.94, 5.967, 16.402], [9.954, 10.842, 22.797], [9.408, 3.761, 12.787], [8.213, 5.549, 24.765], [6.464, 5.593, 22.802], [6.466, 1.592, 24.383], [2.891, 4.884, 18.968], [6.616, 5.382, 20.317], [4.748, 9.938, 21.059], [4.715, 2.737, 24.809], [1.216, 4.178, 23.283], [1.205, 6.636, 15.905], [2.569, 5.745, 20.679], [2.963, 5.589, 22.801], [8.378, 1.087, 19.629], [4.717, 9.427, 23.28], [2.966, 3.062, 22.992], [6.465, 8.314, 22.998], [2.963, 10.838, 22.796], [4.794, 8.504, 19.354], [1.48, 3.513, 17.858], [1.213, 10.796, 24.749], [1.216, 7.989, 24.809], [10.565, 2.563, 16.757], [3.366, 2.806, 17.519], [1.216, 9.426, 23.279], [1.073, 1.444, 20.041], [8.215, 4.182, 23.286], [9.973, 10.787, 20.557], [8.217, 7.99, 24.812], [4.716, 4.178, 23.283], [1.242, 9.586, 21.136], [8.567, 5.195, 17.472], [1.217, 2.738, 24.808], [9.964, 6.843, 24.386], [6.468, 3.064, 22.997], [1.173, 4.36, 21.199], [9.914, 5.212, 20.529], [6.466, 6.842, 24.387], [9.965, 3.066, 22.995], [1.214, 5.547, 24.754], [3.701, 2.319, 20.421], [4.286, 4.5, 17.477], [4.772, 4.154, 21.056], [2.965, 8.312, 22.994], [1.775, 0.321, 16.531], [8.215, 9.431, 23.283], [8.729, 4.166, 13.634], [5.905, 4.565, 18.653], [5.92, 2.343, 20.43], [2.37, 6.873, 12.532], [3.885, 10.112, 15.863], [10.328, 4.354, 18.788], [8.259, 10.0, 17.866], [4.7, 4.939, 15.564], [9.299, 2.279, 16.795], [10.024, 0.82, 12.774], [7.307, 8.75, 16.552], [7.082, 6.15, 16.701], [2.834, 10.472, 16.206], [6.356, 4.063, 11.999], [1.992, 4.909, 16.597], [10.16, 7.783, 13.93], [9.731, 0.615, 11.667], [10.308, 1.022, 13.877], [2.979, 9.816, 19.042], [4.802, 2.887, 20.61], [5.726, 7.089, 20.381], [0.303, 6.71, 13.585], [1.619, 7.762, 17.39]]}, "run_times": ["melt and quench of 2 cells with the learned potential PET-MAD, 64 runs (167 atoms): 2,391 to 5,762 s each on 4 vCPUs (AMD EPYC, Intel Xeon).", "r²SCAN relaxation, 122 runs (167 atoms): 195 to 1,183 s each on 16 vCPUs (AMD EPYC, Intel Xeon).", "HSE06 single point, 4 runs (167 atoms): 502 to 599 s each on 16 vCPUs (AMD EPYC).", "r²SCAN relaxation (167 atoms): 534 s on 16 vCPUs (AMD EPYC)."]}